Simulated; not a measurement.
{"formula": "AgCuAl2S4", "space_group": "I-42m", "property": "point defect", "of": {"defect": "Sr on Ag's site"}, "method": {"name": "HSE06 supercell at one k-point, with the atoms held where r²SCAN left them after a search in PBEsol, and corrected for its size", "program": "VASP 6.6.1, with our DFT code for the band gap and the permittivities, and pydefect 0.10.1 for the correction"}, "notes": ["Charges from +1 to −1 were calculated, in a supercell of 48 atoms whose images lie 10.1 Å apart. There, at one mean-value k-point, away from Γ, VASP relaxed ten defect structures with PBEsol, and then, with r²SCAN, the best at each charge that the defect held. A relaxation stops, often at its first step in the second functional, once it is predicted to gain under 4 meV more in the first or 8 meV in the second, and that gain is counted. One that runs out of steps may have up to 50 meV left. The size correction (after Kumagai and Oba) uses a static permittivity of 7.4 to 7.9 by axis.", "Only the nearest neighbours are listed, so longer bonds may be left out.", "The remaining notes are on the crystal's structure and ground state.", "r²SCAN puts Cu's and Ag's filled d levels too high, so such a compound's gap is typically 0.6 to 1.1 eV too narrow, and can close."], "caution": "Some of these results are doubtful; see the notes after them.", "values": {"host_band_gap_eV": 2.58, "stable_charges": [1, 0], "transition_levels": [{"charges": "+1/0", "above_valence_band_eV": 2.52, "below_conduction_band_eV": 0.06, "kind": "shallow donor"}]}, "structure": {"cell": {"a": 5.307, "c": 11.192}, "sites": [["Ag", "2a", 0, 0, 0], ["Cu", "2b", 0, 0, 0.5], ["Al", "4d", 0, 0.5, 0.25], ["S", "8i", 0.2329, 0.2329, 0.3651]], "relaxed_in": "r²SCAN", "starting_structure": "a calculated one from the Alexandria database"}, "ground_state": {"method": "r²SCAN", "program": "our DFT code", "energy_above_hull_meV_per_atom": 39, "magnetic_order": "none"}, "notes_on_the_results": {"notes": ["VASP then ran HSE06 on four of the defect's structures and on the perfect cell, with the atoms held. Those are the states that were stable in r²SCAN or might become so, and the hybrid hasn't tested any other charge. The valence-band top is the perfect cell's highest level, moved by r²SCAN's step from its k-point to the true top, and the gap of 2.6 eV is HSE06's by our DFT code.", "As the Fermi level rises through the gap, the defect's charge goes from +1 to 0. (+1/0) is shallow: no deeper state of its electron was found, and a hydrogen-like model with a calculated band mass of 0.26 free-electron masses binds it by roughly 0.058 eV. No negative state was found to be stable in the gap (though the crossing (+1/−1) lies only 0.10 eV inside the conduction band).", "Counting from the valence-band top, the study from r²SCAN's energies, in the same gap, has (+1/0) shallow, about 0.058 eV from the conduction-band bottom by a hydrogen-like model.", "At a charge of +1, it has 4 S at 2.73 Å, where Ag had 4 S at 2.51 Å.", "A shallow level's depth isn't the hybrid's own, since the model takes its mass and permittivity from the study in r²SCAN. HSE06 often makes so wide a gap too narrow, by a few tenths of an eV or, in the widest, by over 2 eV, so levels may lie further from one edge or both than is given, and one just inside the true gap may be missed."], "on_the_method": {"known_error": "Twenty donors' levels were 0.13 eV from measured ones on average, but the eight deeper than 0.1 eV were 0.3 off and the worst 1.2."}}, "run_times": {"this_property": ["Our DFT code, r²SCAN single point (8 atoms, 75 k-points): 5 s on 4 vCPUs (Intel Xeon 6975P-C).", "Our DFT code, HSE06 single point with band energies (8 atoms, 75 k-points, bands at 2 k-points): 33 s on 16 vCPUs (AMD EPYC).", "Our DFT code, r²SCAN single point with band energies (8 atoms, 147 k-points, bands at 4 k-points): 4 s on 4 vCPUs (Intel Xeon 6975P-C).", "Our DFT code, r²SCAN DFPT Γ-point phonons, permittivity and Born charges with their ground state (8 atoms, 5×5×5 k-mesh, further k-points of its own for the field's response): 32 s on 16 vCPUs (AMD EPYC).", "pydefect, finite-size charge corrections, 11 runs: 2 to 3 s each on 4 vCPUs, summing to 27 s.", "Its runs, timed or not, include those on the perfect crystal, and the semilocal search for the defect's structures."]}}